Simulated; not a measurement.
{"formula": "CuWO4", "space_group": "P2/c", "property": "electric field gradients and quadrupole couplings", "method": {"name": "r²SCAN", "program": "dft", "known_error": "In our tests on 74 crystals, none a known magnet or with a U, 83 quadrupole couplings lay typically 10% from the measured ones, but small ones can be far off, and in four salts with nearly degenerate d orbitals Fe's Mössbauer splittings were mostly 1.6 to 3 times too large."}, "notes": ["The gradients are for atoms at rest. Vzz is the tensor's principal value of largest size. A coupling is the size of eQVzz/h, for the isotope's tabulated quadrupole moment Q (Stone, IAEA, INDC(NDS)-0833, 2021). A site's number counts its element's sites in the structure's order.", "Spin–orbit coupling is left out, which can move the gradients at and beside W. In our tests it moved some heavy elements' by next to nothing, and Bi's in Bi₂Se₃ by over half.", "We haven't compared a gradient at W with measurement, so the known error doesn't cover it.", "The gradients are those of the magnetic state, whose order, uneven filling of the orbitals or slight distortion can give a site a gradient or an asymmetry that the structure's symmetry forbids. Where it makes a site's atoms differ, the largest is given. An NQR line leaves out the hyperfine field of that order, which would split it.", "The remaining notes are on the crystal's structure and ground state.", "r²SCAN can choose the wrong magnetic order, or give one to a crystal that really has none."], "caution": "Some of these results are doubtful; see the notes after them.", "structure": {"cell": {"a": 4.681, "b": 5.512, "c": 5.071, "beta": 95.15}, "sites": [["Cu", "2e", 0, 0.1639, 0.25], ["W", "2f", 0.5, 0.6854, 0.25], ["O", "4g", 0.2492, 0.1091, 0.8701], ["O", "4g", 0.2802, 0.3923, 0.4213]], "relaxed_in": "r²SCAN", "starting_structure": "a calculated one from the Materials Project"}, "values": {"sites": {"Cu": {"Vzz_1e21_V_per_m2": -16.9, "asymmetry": 0.02, "Vzz_axis": "at 88° to its shortest bond (to O)", "isotope": "63Cu", "quadrupole_coupling_size_MHz": 89.8, "highest_NQR_line_MHz": 44.9}, "W": {"Vzz_1e21_V_per_m2": 10.9, "asymmetry": 0.73}, "O1": {"Vzz_1e21_V_per_m2": 3.14, "asymmetry": 0.83, "isotope": "17O", "quadrupole_coupling_size_MHz": 1.94, "highest_NQR_line_MHz": 0.529}, "O2": {"Vzz_1e21_V_per_m2": -5.56, "asymmetry": 0.84, "isotope": "17O", "quadrupole_coupling_size_MHz": 3.44, "highest_NQR_line_MHz": 0.935}}}, "ground_state": {"method": "r²SCAN", "program": "dft", "energy_above_hull_meV_per_atom": 16, "magnetic_order": "antiferromagnetic"}, "notes_on_the_results": {"notes": ["By Löwdin's projections, Cu's d orbitals hold 9.24 electrons, and dxy + dx²−y² − (dxz + dyz)/2 − dz² is −0.63, with z along the axis of Vzz. These counts move charge from anions to cations, so they compare only between sites with like neighbours, and to about 0.03 electron. A positive imbalance makes Vzz more positive, but uneven p orbitals, which aren't counted, often outweigh it.", "Where the asymmetry is near 1, Vzz's sign and axis say little.", "The remaining notes are on the crystal's structure and ground state.", "Another structure of this formula, a measured one (COD 2101692) in space group P-1, lies 11 meV per atom below the crystal.", "Without a U, the gap in r²SCAN of a compound with moments on an open d shell can be several times too narrow."]}, "run_times": {"this_property": ["r²SCAN single point with electric field gradients (24 atoms, 144 k-points, spin-polarised): 64 s on 16 vCPUs (Intel Xeon).", "r²SCAN single point (24 atoms, 144 k-points, spin-polarised): 36 s on 16 vCPUs (AMD EPYC).", "Together these used 27 vCPU-minutes."]}}